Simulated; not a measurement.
{"formula": "Pb2MnO4", "space_group": "P-42_1c", "property": "the band gap as a Kohn–Sham gap plus an explicit derivative discontinuity", "method": {"name": "the GLLB-SC potential, starting from the crystal as relaxed in r²SCAN", "program": "GPAW 26.7.0", "run_in": "GLLB-SC", "in_general": "Kuisma and colleagues' potential (2010) models exact exchange, and jumps when an electron is added. It runs self-consistently on the ground state's structure, in any antiferromagnetic order, without spin–orbit coupling. Against measured gaps (Tran and Blaha's list, 2017), at measured cells, ours err by 0.35 eV without bias for 29 common s–p semiconductors. They average 0.8 eV too high for 19 wide-gap insulators, and 0.9 too low for four copper(I) compounds. GPAW gives the levels and the discontinuity, and our own scripts find the band edges. Any check in JDFTx uses pseudopotentials from an atomic solver of our own, since it can't read GPAW's files.", "caveats": ["GLLB-SC is erratic for antiferromagnets. In our tests Fe₂O₃'s gap lay 2.8 eV over the measured one, and those of MnO, Cr₂O₃, CoO and NiO 0.3 to 1.3 under."]}, "notes": ["GLLB-SC is erratic for antiferromagnets. In our tests Fe₂O₃'s gap lay 2.8 eV over the measured one, and those of MnO, Cr₂O₃, CoO and NiO 0.3 to 1.3 under. Where a second program found a gap too, that differed from GPAW's by up to 0.9 eV."], "caution": "Some of these results are doubtful; see the notes after them.", "structure": {"cell": {"a": 12.886, "c": 5.128}, "sites": [["Pb", "8e", 0.0024, 0.3293, 0.2057], ["Pb", "8e", 0.0775, 0.1243, 0.7557], ["Mn", "8e", 0.1961, 0.7729, 0.762], ["O", "8e", 0.0609, 0.7736, 0.8982], ["O", "8e", 0.0867, 0.188, 0.3432], ["O", "8e", 0.1443, 0.7223, 0.4359], ["O", "8e", 0.1743, 0.2576, 0.9243]], "relaxed_in": "r²SCAN", "starting_structure": "a measured one from the Crystallography Open Database"}, "values": {"band_gap_in_GLLB-SC_in_eV": 1.26, "excess_of_the_least_direct_gap_over_the_band_gap_in_GLLB-SC_in_eV": 0.13}, "notes_on_the_results": {"notes": ["Band gap in GLLB-SC, by GPAW, on the structure and in the magnetic order that r²SCAN gave: 1.26 eV, indirect, from Γ to a point near k = (0, 0, 0.43). The least direct gap is 1.40 eV, at Γ. It began from free atoms with the ground state's moments, so a shell that has a choice of orbitals may have filled others than the ground state's. Here k is in the reciprocal axes of the conventional cell.", "The Kohn–Sham levels lie 0.92 eV apart, and the derivative discontinuity raises the empty ones by 0.35 eV.", "Band gap in r²SCAN itself, by our DFT code in the ground state: 1.76 eV, indirect, from Γ to a point near k = (0, 0, 0.39).", "Moments within atomic spheres in GLLB-SC: Mn 3.65 μB (r²SCAN has 2.46)."], "on_the_method": {"caveats": ["The least direct gap is 1.40 eV, at Γ. It began from free atoms with the ground state's moments, so a shell that has a choice of orbitals may have filled others than the ground state's."]}}, "run_times": {"this_calculation": ["GPAW, GLLB-SC ground state and band-edge search (56 atoms, 12 k-points, spin-polarised): 4.1 h on 32 vCPUs (Intel Xeon)."]}}